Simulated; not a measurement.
{"material": "amorphous SiO₂/largely crystalline HfO₂ with an oxide layer of 75% Ce and 25% Sr", "family": "dipole layers between amorphous silica and largely crystalline hafnia", "design": {"dopant": "Sr", "codopant": "Ce", "share": 75}, "added_cations_1e14_per_cm2": {"Ce": 5.44, "Sr": 1.81}, "method": "Learned potentials made this structure. NEP89 quenched the two films, and PET-MAD relaxed them, and then, with every mass set to 25 u, melted the middle of the stack at 5000 K, held it at 3200 K for 4.5 ps, cooled it to 1400 K in 9 ps and then to 100 K, and relaxed it. r²SCAN at 500 eV (PAW, Γ point, dipole correction) then relaxed it for up to 12 steps, towards 0.12 eV/Å. Atoms tagged 0 stayed where the potentials put them, and those tagged 2 moved as one body. The undoped stacks' and crystalline oxides' values were calculated beforehand in the DFT code, with the same PAW files. A threshold shift is the vacuum step of a blank, which is the same stack with a layer of HfO₂, less this stack's.", "check_against_measurements": "This method missed its check: for six elements, differences between mean shifts were 0.32 V off, where 0.25 was allowed and predicting no change gives 0.44. That supports a large change's direction, and not its size. The other quantities are unchecked. No measured shift was compared for Ce. Measured with Sr alone, in other stacks: the most negative of five caps of unknown dose (Kirsch et al., Applied Physics Letters, 2008), whose shifts were 0.25 to 0.6 V in size (Sivasubramani et al., VLSI Symposium 2007).", "limits": "There is no silicon channel, gate metal or fixed charge, and the layer was put at the interface by hand. The potentials have no explicit long-range electrostatics. PET-MAD's energies favour large dipoles more than r²SCAN's do, so it probably exaggerates differences between layers. The slab's free faces can set its gap. The melt's height is fixed by an assumed volume for each oxide, which the added thickness mostly repeats.", "note": "This is one small glass. Its step scatters from glass to glass by 0.6 to 1.2 V, depending on the layer, so only the mean of many is a prediction. A state's shares are as the DFT code divides it among the atoms, and another division would give other shares.", "zero_of_the_shifts": "The blank only adds HfO₂ to HfO₂, which should shift nothing, yet its vacuum step lies 0.26 ± 0.05 V from that of the stack with no layer, for an unknown cause. So the zero of these shifts is unsure by about that much, and those from the blank were mostly more negative than the measured ones.", "threshold_shift_of_all_cells_V": {"mean": -0.599, "standard_error": 0.063, "cells": 122, "mean_from_the_stack_with_no_layer": -0.347}, "r2SCAN": {"vacuum_step_hafnia_less_silica_eV": -1.701, "slab_gap_eV": 0.499, "highest_filled_state_shares": {"O": 0.94, "Si": 0.04, "Hf": 0.0, "Ce": 0.01, "Sr": 0.01}, "lowest_empty_state_shares": {"O": 0.03, "Si": 0.0, "Hf": 0.0, "Ce": 0.97, "Sr": 0.0}, "threshold_shift_V": 0.685, "largest_force_left_eV_per_angstrom": 0.097, "dopants": {"Ce": {"effective_coordination_number": 5.39, "oxygen_bond_angstrom": 2.264, "share_of_its_oxygens_on_Si": 0.41, "share_of_its_oxygens_on_Hf": 0.69}, "Sr": {"effective_coordination_number": 5.17, "oxygen_bond_angstrom": 2.539, "share_of_its_oxygens_on_Si": 0.38, "share_of_its_oxygens_on_Hf": 0.69}}, "Si_O_Si_bridges": 39, "oxygens_on_one_Si": 18, "O_O_bonds": 0}, "structure_from_the_learned_potentials": {"cell_angstrom": [10.5, 10.5, 30.0], "elements": "O Si O O O Si Si Si Si O O Si O O O O Si O O O O O O Si O Si O O O O O Si O O O O Si O O Si O O Si O Si Si O O O Si Si Si Si O Si Si O Si O O O Si Si O O O O O O O O O O Hf O O O Hf Hf Hf O O O Hf O O O O Hf Hf Hf Hf O Hf Hf O O O O O Hf Hf O O O Hf Hf Hf O O O O O O O Hf O O O O O O O Hf O O Hf Hf Hf O O Hf O O O O Hf O O O O O O Hf O Ce O Sr Sr O O O O O O Ce O O O Ce Ce O Ce Ce O O", "tags": "1001110111111100000110001101011101111010101110000101000111010000011100012222111221212111111121221122212122212222111211122112121221112211221122121111111111111111111111", "positions_angstrom": [[4.925, 6.254, 13.486], [4.524, 10.298, 6.101], [1.972, 4.996, 6.647], [3.182, 10.414, 10.0], [3.077, 2.615, 15.408], [4.365, 2.538, 12.136], [3.104, 3.962, 7.218], [0.39, 8.745, 12.547], [2.031, 9.486, 15.064], [0.631, 7.998, 11.074], [9.043, 6.69, 10.508], [8.76, 10.019, 17.161], [3.498, 1.377, 12.816], [7.522, 2.669, 10.432], [4.598, 0.019, 7.739], [3.506, 0.895, 5.438], [0.924, 6.164, 7.112], [7.426, 4.479, 6.494], [9.435, 8.549, 8.811], [1.687, 9.132, 13.47], [3.66, 9.538, 15.24], [1.912, 10.171, 7.043], [0.801, 6.593, 8.682], [9.848, 1.529, 6.446], [6.383, 7.381, 10.974], [7.666, 6.494, 11.362], [3.828, 8.836, 5.877], [7.676, 9.344, 11.756], [4.62, 3.964, 6.55], [1.514, 8.264, 16.012], [3.287, 5.443, 11.261], [10.288, 7.432, 9.745], [3.237, 8.404, 8.396], [5.885, 1.916, 12.276], [7.176, 6.598, 15.504], [1.467, 3.575, 10.427], [6.106, 8.937, 11.232], [7.57, 10.186, 7.694], [0.617, 2.78, 16.434], [2.565, 8.672, 6.921], [4.568, 7.253, 16.975], [9.697, 3.078, 6.852], [7.417, 2.467, 12.033], [2.495, 5.639, 13.892], [3.706, 5.412, 12.829], [2.15, 1.126, 6.321], [9.974, 0.565, 7.759], [9.91, 5.659, 6.728], [6.497, 2.114, 7.082], [2.895, 4.195, 10.223], [7.138, 0.727, 6.511], [8.784, 10.5, 11.557], [8.919, 4.444, 7.2], [8.658, 4.427, 8.819], [4.135, 9.626, 9.024], [7.348, 4.095, 9.69], [5.577, 9.378, 9.785], [1.919, 1.838, 16.28], [6.092, 4.233, 8.696], [7.455, 10.089, 18.172], [2.488, 2.455, 7.217], [8.942, 10.105, 8.577], [6.124, 3.7, 7.153], [1.508, 7.546, 6.438], [8.492, 1.073, 5.666], [7.106, 5.055, 10.934], [8.849, 0.353, 9.997], [9.764, 8.195, 13.544], [3.309, 4.565, 8.683], [6.03, 0.002, 5.565], [0.724, 1.404, 5.588], [3.964, 2.955, 10.648], [3.592, 2.63, 22.744], [5.342, 3.746, 23.025], [0.096, 5.156, 22.543], [5.336, 5.117, 24.494], [6.069, 2.593, 15.146], [6.942, 3.196, 19.938], [6.91, 6.949, 20.61], [7.095, 1.163, 24.135], [7.093, 10.407, 22.553], [8.708, 8.967, 20.904], [1.841, 10.367, 24.507], [10.458, 7.584, 17.268], [7.09, 7.88, 22.736], [5.219, 9.454, 12.46], [6.27, 3.205, 17.972], [8.928, 0.863, 20.232], [3.622, 8.106, 20.368], [4.415, 2.872, 16.905], [10.14, 2.491, 19.833], [10.014, 4.299, 17.095], [3.581, 5.157, 22.544], [7.452, 2.261, 16.583], [8.846, 3.745, 23.028], [8.839, 5.12, 24.495], [1.887, 9.086, 20.934], [5.22, 3.688, 20.905], [8.848, 10.368, 24.505], [5.343, 10.368, 24.508], [5.34, 8.998, 23.035], [3.598, 4.837, 20.252], [3.59, 10.406, 22.551], [5.618, 8.926, 20.931], [0.095, 2.63, 22.746], [3.586, 6.408, 24.129], [1.843, 3.748, 23.032], [0.025, 9.782, 20.134], [0.094, 10.408, 22.547], [0.089, 7.882, 22.739], [5.346, 2.31, 24.555], [1.835, 7.561, 24.558], [8.816, 2.754, 18.282], [5.387, 0.903, 16.803], [0.958, 5.816, 16.725], [3.594, 1.161, 24.135], [2.455, 6.509, 19.958], [6.938, 5.199, 19.516], [7.772, 3.657, 13.014], [1.845, 2.31, 24.562], [5.341, 7.558, 24.557], [8.836, 6.407, 20.834], [4.9, 6.482, 20.609], [7.088, 6.411, 24.124], [0.272, 4.233, 18.954], [7.085, 5.156, 22.539], [7.211, 10.285, 20.261], [8.841, 8.998, 23.031], [0.095, 1.159, 24.135], [4.918, 4.794, 16.027], [1.952, 3.826, 20.922], [7.939, 8.061, 14.408], [7.097, 2.631, 22.741], [8.836, 7.56, 24.556], [10.315, 10.202, 12.003], [6.073, 1.356, 20.063], [1.839, 8.998, 23.032], [3.588, 7.881, 22.745], [7.769, 6.565, 12.978], [0.995, 1.033, 19.942], [1.839, 5.118, 24.506], [8.844, 2.311, 24.562], [0.288, 7.835, 19.196], [0.089, 6.412, 24.129], [9.078, 6.125, 17.623], [0.195, 5.923, 20.376], [3.766, 4.174, 18.4], [3.392, 1.241, 20.153], [1.665, 1.257, 10.906], [8.783, 3.54, 20.916], [6.568, 9.438, 14.904], [2.809, 1.682, 17.663], [10.1, 9.856, 18.056], [8.221, 4.029, 16.02], [8.901, 8.608, 16.264], [3.067, 6.143, 15.878], [6.719, 7.655, 18.741], [4.41, 3.902, 13.031], [3.894, 9.392, 18.89], [6.659, 5.853, 17.495], [6.456, 4.766, 14.244], [8.377, 1.252, 12.462], [5.237, 9.306, 17.22], [5.084, 0.327, 14.09], [8.638, 0.737, 16.14], [1.459, 0.424, 15.562]]}, "structure_after_r2SCAN": {"cell_angstrom": [10.5, 10.5, 30.0], "elements": "O Si O O O Si Si Si Si O O Si O O O O Si O O O O O O Si O Si O O O O O Si O O O O Si O O Si O O Si O Si Si O O O Si Si Si Si O Si Si O Si O O O Si Si O O O O O O O O O O Hf O O O Hf Hf Hf O O O Hf O O O O Hf Hf Hf Hf O Hf Hf O O O O O Hf Hf O O O Hf Hf Hf O O O O O O O Hf O O O O O O O Hf O O Hf Hf Hf O O Hf O O O O Hf O O O O O O Hf O Ce O Sr Sr O O O O O O Ce O O O Ce Ce O Ce Ce O O", "tags": "1001110111111100000110001101011101111010101110000101000111010000011100012222111221212111111121221122212122212222111211122112121221112211221122121111111111111111111111", "positions_angstrom": [[4.712, 5.998, 13.606], [4.524, 10.298, 6.101], [1.972, 4.996, 6.647], [3.2, 10.411, 10.011], [3.319, 1.812, 15.196], [4.361, 2.307, 11.926], [3.104, 3.962, 7.218], [0.369, 8.52, 12.522], [2.09, 9.011, 15.008], [0.608, 7.866, 11.029], [8.975, 6.641, 10.451], [8.862, 9.511, 17.027], [3.467, 1.174, 12.6], [7.559, 2.546, 10.323], [4.598, 0.019, 7.739], [3.506, 0.895, 5.438], [0.924, 6.164, 7.112], [7.426, 4.479, 6.494], [9.435, 8.549, 8.811], [1.71, 8.747, 13.424], [3.71, 9.138, 15.169], [1.912, 10.171, 7.043], [0.801, 6.593, 8.682], [9.848, 1.529, 6.446], [6.313, 7.256, 10.896], [7.606, 6.381, 11.285], [3.828, 8.836, 5.877], [7.687, 9.175, 11.659], [4.62, 3.964, 6.55], [1.618, 7.742, 15.91], [3.21, 5.279, 11.273], [10.24, 7.38, 9.706], [3.237, 8.404, 8.396], [5.876, 1.695, 12.071], [7.162, 6.206, 15.413], [1.423, 3.461, 10.329], [6.1, 8.821, 11.169], [7.57, 10.186, 7.694], [0.818, 2.392, 16.128], [2.565, 8.672, 6.921], [4.657, 6.718, 16.895], [9.697, 3.078, 6.852], [7.406, 2.259, 11.907], [2.379, 5.088, 13.892], [3.603, 5.101, 12.822], [2.15, 1.126, 6.321], [9.974, 0.565, 7.759], [9.91, 5.659, 6.728], [6.497, 2.114, 7.082], [2.85, 4.087, 10.164], [7.138, 0.727, 6.511], [8.813, 10.321, 11.56], [8.919, 4.444, 7.2], [8.658, 4.427, 8.819], [4.135, 9.626, 9.024], [7.356, 4.009, 9.657], [5.587, 9.342, 9.75], [2.031, 1.326, 16.119], [6.092, 4.233, 8.696], [7.537, 9.54, 17.99], [2.488, 2.455, 7.217], [8.942, 10.105, 8.577], [6.124, 3.7, 7.153], [1.508, 7.546, 6.438], [8.492, 1.073, 5.666], [7.075, 4.917, 10.93], [8.952, 0.29, 10.032], [9.72, 7.935, 13.463], [3.309, 4.565, 8.683], [6.03, 0.002, 5.565], [0.724, 1.404, 5.588], [3.942, 2.845, 10.491], [3.738, 1.939, 22.546], [5.488, 3.056, 22.828], [0.241, 4.466, 22.346], [5.481, 4.427, 24.297], [6.158, 2.056, 14.912], [7.09, 2.586, 19.737], [7.11, 6.335, 20.458], [7.241, 0.473, 23.937], [7.239, 9.716, 22.355], [8.809, 8.284, 20.705], [1.987, 9.676, 24.309], [10.527, 7.069, 17.14], [7.236, 7.19, 22.538], [5.232, 9.302, 12.423], [6.386, 2.676, 17.772], [9.083, 0.201, 20.069], [3.791, 7.509, 20.145], [4.524, 2.38, 16.787], [10.266, 1.843, 19.615], [10.125, 3.793, 16.915], [3.726, 4.467, 22.346], [7.56, 1.76, 16.357], [8.992, 3.054, 22.83], [8.985, 4.429, 24.298], [2.045, 8.428, 20.745], [5.356, 3.044, 20.697], [8.994, 9.677, 24.307], [5.489, 9.677, 24.31], [5.486, 8.307, 22.838], [3.759, 4.245, 20.102], [3.735, 9.715, 22.354], [5.762, 8.296, 20.74], [0.241, 1.94, 22.548], [3.732, 5.718, 23.931], [1.989, 3.057, 22.834], [0.165, 9.162, 20.001], [0.24, 9.717, 22.35], [0.234, 7.191, 22.541], [5.492, 1.62, 24.357], [1.981, 6.87, 24.361], [8.921, 2.128, 18.077], [5.463, 0.453, 16.685], [1.062, 5.321, 16.637], [3.74, 0.47, 23.937], [2.612, 5.904, 19.769], [7.13, 4.593, 19.363], [7.769, 3.452, 12.894], [1.991, 1.619, 24.364], [5.486, 6.867, 24.359], [9.015, 5.741, 20.706], [5.072, 5.868, 20.409], [7.233, 5.72, 23.926], [0.364, 3.621, 18.758], [7.231, 4.466, 22.342], [7.338, 9.655, 20.091], [8.986, 8.308, 22.834], [0.24, 0.468, 23.938], [4.976, 4.253, 15.841], [2.106, 3.184, 20.712], [7.914, 7.751, 14.375], [7.242, 1.94, 22.544], [8.982, 6.869, 24.358], [10.318, 10.02, 12.078], [6.238, 0.745, 19.865], [1.984, 8.308, 22.834], [3.734, 7.19, 22.547], [7.653, 6.366, 12.906], [1.136, 0.398, 19.758], [1.985, 4.428, 24.308], [8.99, 1.62, 24.364], [0.414, 7.24, 19.054], [0.234, 5.721, 23.931], [9.17, 5.592, 17.442], [0.38, 5.302, 20.203], [3.935, 3.723, 18.207], [3.523, 0.642, 20.005], [1.515, 1.149, 10.775], [8.924, 2.859, 20.721], [6.525, 9.053, 14.899], [2.856, 1.299, 17.542], [10.192, 9.277, 17.918], [8.299, 3.547, 15.871], [8.965, 8.095, 16.152], [3.15, 5.694, 15.793], [6.907, 7.066, 18.596], [4.443, 3.648, 12.888], [4.057, 8.854, 18.707], [6.757, 5.31, 17.383], [6.419, 4.5, 14.077], [8.346, 1.069, 12.433], [5.356, 8.826, 16.976], [4.959, 0.19, 14.02], [8.766, 0.218, 15.986], [1.454, -0.099, 15.55]]}, "run_times": ["melt and quench of 2 cells with the learned potential PET-MAD, 64 runs (166 atoms): 2,033 to 5,588 s each on 4 vCPUs (AMD EPYC, Intel Xeon).", "r²SCAN relaxation, 128 runs (166 atoms): 487 to 14,001 s each on 16 vCPUs (AMD EPYC, Intel Xeon).", "HSE06 single point, 4 runs (166 atoms): 531 to 1,068 s each on 16 vCPUs (AMD EPYC, Intel Xeon)."]}